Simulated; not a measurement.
{"formula": "Ti3MnIr4", "space_group": "P4/mmm", "property": "relaxed structure and formation energy", "method": {"name": "r²SCAN", "program": "dft", "known_error": "On magnetic metals in our tests, it missed measured formation enthalpies by 0.08 eV per atom and volumes by 2% on average. Its competing phases and elements may have used any of our builds. Put on one zero, their energies agreed within 0.13 meV per atom in nine of ten, but about one magnetic run in fifty ended in another state."}, "notes": ["A learned potential took the relaxation's first steps, and DFT finished it. No distortion of lower symmetry was looked for, except any that an order of spins or orbitals brings, so the crystal may be unstable against one.", "The values with spin–orbit coupling rest on a further run, with no atom moved and the spins started along c. All the others leave it out.", "The hull is built from a list of measured and predicted phases of these elements, in the same method. Most of those were relaxed by a learned potential and then loosely by DFT, which in a few left the potential's cell as it was.", "In our tests the cohesive energies of 22 transition metals missed by 0.4 eV per atom on average, and a compound carries its elements' errors in proportion.", "The states at the Fermi level are averaged over about 0.1 eV.", "A label such as Ti1 counts that element's sites, in the structure's order.", "The formation energy is relative to ω-Ti (lower in r²SCAN than its usual form), antiferromagnetic δ-Mn (lower in r²SCAN than its usual form) and fcc Ir.", "Our list of phases has no other structure of this formula, so none was compared.", "r²SCAN can give a metal moments that are too large, or that the real one lacks, and can choose the wrong order."], "caution": "Some of these results are doubtful; see the notes after them.", "structure": {"cell": {"a": 4.44, "c": 5.987}, "sites": [["Ti", "1a", 0, 0, 0], ["Ti", "1b", 0, 0, 0.5], ["Ti", "1c", 0.5, 0.5, 0], ["Mn", "1d", 0.5, 0.5, 0.5], ["Ir", "4i", 0, 0.5, 0.2469]], "relaxed_in": "r²SCAN", "before_relaxation": {"source": "a calculated one from the Alexandria database", "space_group": "Pmma", "cell": {"a": 8.918, "b": 5.825, "c": 4.575}, "sites": [["Ti", "2a", 0, 0, 0], ["Ti", "2e", 0.25, 0, 0.4296], ["Ti", "2f", 0.25, 0.5, 0.4064], ["Mn", "2b", 0, 0.5, 0], ["Ir", "4h", 0, 0.2485, 0.5], ["Ir", "4k", 0.25, 0.2534, 0.9093]]}}, "values": {"formation_energy_eV_per_atom": -0.818, "energy_above_hull_meV_per_atom": 49, "cohesive_energy_eV_per_atom": 6.54, "band_gap_eV": 0.0, "states_at_fermi_level_per_eV_per_atom": 0.69, "unenhanced_sommerfeld_coefficient_mJ_per_K2_per_mol_of_atoms": 1.62, "density_g_per_cm3": 13.61, "volume_Å3_per_atom": 14.76, "magnetic_order": "ferromagnetic", "kind_of_order_is_decided_in_this_method": true, "net_moment_μB_per_formula_unit": 5.99, "formation_energy_with_spin_orbit_eV_per_atom": -0.808, "band_gap_with_spin_orbit_eV": 0.0, "states_at_fermi_level_with_spin_orbit_per_eV_per_atom": 0.71, "dimensions_of_bonding": 3, "is_polar": false, "nearest_neighbours_Å": {"Ti–Ir": 2.67, "Mn–Ir": 2.69}, "neighbours": {"Ti1": "8 Ir at 2.67 Å and 6 Ti (2 at 2.99 and 4 at 3.14 Å)", "Ti2": "8 Ir at 2.69 Å, 2 Ti at 2.99 Å and 4 Mn at 3.14 Å", "Ti3": "8 Ir at 2.67 Å, 2 Mn at 2.99 Å and 4 Ti at 3.14 Å", "Mn": "8 Ir at 2.69 Å and 6 Ti (2 at 2.99 and 4 at 3.14 Å)", "Ir": "6 Ti (4 at 2.67 and 2 at 2.69 Å), 2 Mn at 2.69 Å and 6 Ir (1 at 2.96, 1 at 3.03 and 4 at 3.14 Å)"}, "lowest_mixture_of_other_formulas": [{"formula": "TiIr", "space_group": "Cmmm", "share_of_atoms": 0.5, "formation_energy_eV_per_atom": -0.957, "structure_is_from": "OQMD"}, {"formula": "TiMnIr2", "space_group": "Fm-3m", "share_of_atoms": 0.5, "formation_energy_eV_per_atom": -0.777, "structure_is_from": "the Materials Project"}], "energy_above_that_mixture_meV_per_atom": 49}, "notes_on_the_results": {"notes": ["The crystal's relaxation moved far from the starting structure.", "The crystal's relaxation began in space group Pmma with 16 atoms in the primitive cell, and ended within 0.03 Å of the higher symmetry of space group P4/mmm."]}, "run_times": {"relaxation_and_ground_state": ["The learned potential PET-OMat, first guess at the structure, which DFT may not use (16 atoms): 10 s on 4 vCPUs (AMD EPYC).", "r²SCAN single point, 3 runs (spin-polarised): from 27 s (32 atoms, 24 k-points) to 53 s (8 atoms, 720 k-points) on 4 vCPUs, summing to 1.9 min.", "r²SCAN single point, 17 runs (spin-polarised): from 11 s (16 atoms, 140 k-points, light settings) to 61 s (64 atoms, 32 k-points, light settings) on 16 vCPUs, summing to 8.3 min.", "r²SCAN relaxation, 10 runs (spin-polarised): from 34 s (16 atoms, 384 k-points, 4 steps) to 2.9 min (32 atoms, 192 k-points, 4 steps) on 16 vCPUs, summing to 17 min.", "r²SCAN single point (16 atoms, 140 k-points, spin-polarised, light settings): 20 s on 16 vCPUs (AMD EPYC).", "r²SCAN single point with band energies (8 atoms, 720 k-points, bands at 186 k-points, spin-polarised): 10 s on 16 vCPUs (AMD EPYC).", "r²SCAN single point with density of states (8 atoms, 245 k-points, 1,960-point k-mesh for the density of states, spin-polarised): 7 s on 16 vCPUs (AMD EPYC).", "r²SCAN+SOC single point with density of states (8 atoms, 245 k-points, 1,960-point k-mesh for the density of states): 27 s on 16 vCPUs (AMD EPYC).", "Together these used 7.1 vCPU-hours."]}}